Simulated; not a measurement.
{"formula": "NaMgSb", "space_group": "P4/nmm", "property": "Seebeck coefficient against doping and temperature", "of": {"carriers": "electrons"}, "method": {"name": "Boltzmann equation at a constant relaxation time, on HSE06's bands with spin–orbit coupling, as our own script fitted them to its levels and r²SCAN's", "program": "The DFT code and BoltzTraP2 26.3.1", "known_error": "In our only tests with gaps over 1 eV in r²SCAN, on three oxides and TiCoSb, whose gaps reach 2.2 eV, it fell short of all 14 measured coefficients, typically by a third."}, "notes": ["BoltzTraP2 interpolated the bands from 297 k-points that symmetry leaves distinct, and misses further points near the edges by about 1 meV.", "Each mass is that of one parabolic band with as many electrons and the same conductivity or Seebeck coefficient.", "The values without an axis are for grains of all orientations side by side.", "While one sign of carrier conducts, the coefficient depends on how the relaxation time changes with energy, and not on its length. The second set of values has scattering in proportion to the density of states, which in doped crystals missed measurements by more, nearly always falling short, and sometimes had the wrong sign.", "The highest power factor is sought among the dopings of 10¹⁷ to 10²¹ per cm³ that give the coefficient the carriers' own sign, and leave the Fermi level within 0.5 eV of the gap.", "Doping only moves the Fermi level in the static crystal's bands, which is crude at 10²¹ per cm³. Phonon drag and polarons are left out, and whether the crystal can be so doped or so heated isn't calculated.", "The remaining notes are on the crystal's structure and ground state.", "The gap in r²SCAN+rVV10 is typically 20 to 30% too narrow, by our tests.", "With spin–orbit coupling a gap in r²SCAN+rVV10 is usually too narrow, so it needn't be nearer the real one than the gap without."], "structure": {"origin_choice": 2, "cell": {"a": 4.624, "c": 7.598}, "sites": [["Na", "2c", 0.25, 0.25, 0.3586], ["Mg", "2a", 0.75, 0.25, 0], ["Sb", "2c", 0.25, 0.25, 0.7736]], "relaxed_in": "r²SCAN+rVV10", "starting_structure": "a measured one from the Crystallography Open Database"}, "values": {"net_doping_per_cm3": [1e+18, 1e+19, 1e+20, 1e+21], "seebeck_coefficient_microvolt_per_K": {"300 K": [-497, -301, -127, -35], "600 K": [-592, -394, -206, -70], "900 K": [-648, -451, -258, -102]}, "seebeck_coefficient_with_scattering_by_density_of_states_microvolt_per_K": {"300 K": [-448, -255, -94, -17], "600 K": [-541, -344, -160, -38], "900 K": [-594, -397, -206, -60]}, "seebeck_coefficient_by_axis_microvolt_per_K": {"a": {"300 K": [-496, -300, -129, -37], "600 K": [-596, -398, -211, -73], "900 K": [-655, -458, -265, -106]}, "c": {"300 K": [-499, -303, -123, -30], "600 K": [-582, -385, -194, -60], "900 K": [-634, -436, -242, -88]}}, "conductivity_over_relaxation_time_1e18_per_ohm_m_s": {"300 K": [0.065, 0.64, 6.1, 58], "600 K": [0.062, 0.62, 6.1, 58], "900 K": [0.06, 0.6, 6.0, 57]}, "conductivity_over_relaxation_time_by_axis_1e18_per_ohm_m_s": {"a": {"300 K": [0.066, 0.65, 6.2, 65], "600 K": [0.064, 0.64, 6.3, 65], "900 K": [0.064, 0.64, 6.4, 64]}, "c": {"300 K": [0.062, 0.62, 6.0, 44], "600 K": [0.058, 0.58, 5.6, 43], "900 K": [0.053, 0.53, 5.2, 42]}}, "undoped_seebeck_coefficient_microvolt_per_K": {"900 K": -190}, "undoped_seebeck_coefficient_with_scattering_by_density_of_states_microvolt_per_K": {"900 K": -180}, "undoped_seebeck_coefficient_by_axis_microvolt_per_K": {"a": {"900 K": -72}, "c": {"900 K": -608}}, "undoped_conductivity_over_relaxation_time_1e18_per_ohm_m_s": {"900 K": 0.0019}, "undoped_conductivity_over_relaxation_time_by_axis_1e18_per_ohm_m_s": {"a": {"900 K": 0.0023}, "c": {"900 K": 0.0013}}, "undoped_carriers_of_each_sign_per_cm3": {"900 K": 1.9e+16}, "fermi_level_above_the_conduction_band_bottom_eV": {"300 K": [-0.09, -0.02, 0.06, 0.32], "600 K": [-0.23, -0.1, 0.03, 0.31], "900 K": [-0.39, -0.21, -0.01, 0.3]}, "conductivity_mass_in_electron_masses": {"300 K": [0.44, 0.44, 0.46, 0.49], "600 K": [0.46, 0.46, 0.46, 0.49], "900 K": [0.47, 0.47, 0.47, 0.49]}, "seebeck_mass_in_electron_masses": {"300 K": [1.0, 1.0, 1.0, 1.2], "600 K": [1.1, 1.1, 1.1, 1.2], "900 K": [1.1, 1.1, 1.1, 1.2]}, "highest_power_factor_over_relaxation_time_1e10_W_per_m_K2_s": {"300 K": 9.9, "600 K": 31, "900 K": 59}, "doping_at_that_power_factor_per_cm3": {"300 K": 1e+20, "600 K": 4e+20, "900 K": 8e+20}, "seebeck_coefficient_at_that_power_factor_microvolt_per_K": {"300 K": -122, "600 K": -120, "900 K": -111}, "gap_of_these_bands_eV": 1.37}, "ground_state": {"method": "r²SCAN+rVV10", "program": "dft", "energy_above_hull_meV_per_atom": 0, "magnetic_order": "none"}, "notes_on_the_results": {"notes": ["The bands are r²SCAN's, corrected by a fit to HSE06's own levels at 58 k-points. Near the edges the fit misses a point that is left out of it by about 1 meV, on average.", "The bands have a gap of 1.37 eV, against a gap of 1.30 eV in r²SCAN with spin–orbit coupling.", "Within 0.3 eV of their bottom, the conduction bands have minima at a point near k = (0.44, 0.44, 0) (4 valleys) and at a point near k = (0, 0, 0.1) (2 valleys, 0.12 eV higher). Here k is in the reciprocal axes of the conventional cell. Valleys with a barrier of under 15 meV between them count as one.", "The undoped values hang on the gap, and the coefficient above all on the assumption that electrons and holes have the same relaxation time. At 900 K they hold only for a perfect crystal, since a real one's defects can outnumber so few carriers. At 300 and 600 K the gap is too wide for the sums to give them."]}, "run_times": {"this_property": ["r²SCAN single point, 2 runs (6 atoms): 4 s (75 k-points) and 7 s (256 k-points) on 4 vCPUs (AMD EPYC).", "r²SCAN single point with band energies, 4 runs (6 atoms, 75 k-points): from 5 s (bands at 23 k-points) to 7 s (bands at 33 k-points) on 4 vCPUs (AMD EPYC), summing to 24 s.", "r²SCAN+SOC single point with band energies, 3 runs (6 atoms, 75 k-points): from 7 s (bands at 39 k-points) to 21 s (bands at 154 k-points) on 16 vCPUs (Intel Xeon), summing to 45 s.", "r²SCAN+SOC single point with band energies, 2 runs (6 atoms, 75 k-points): 10 s (bands at 10 k-points) and 14 s (bands at 15 k-points) on 4 vCPUs (Intel Xeon).", "Gaussian-process model of a hybrid's correction to the bands, 3 runs: 1 to 2 s each on 4 vCPUs (AMD EPYC), summing to 4 s.", "HSE06+SOC single point with band energies, 2 runs (6 atoms, 32 k-points, light settings): 76 s (bands at 20 k-points) and 1.8 min (bands at 28 k-points) on 16 vCPUs (Intel Xeon).", "BoltzTraP2, band interpolation and Boltzmann transport (6 atoms, 7 bands, 297 irreducible k-points): 9 s on 4 vCPUs (AMD EPYC).", "BoltzTraP2, band interpolation and search for valleys (6 atoms, 7 bands, 297 irreducible k-points): 8 s on 4 vCPUs (AMD EPYC).", "Together these used 66 vCPU-minutes."]}}